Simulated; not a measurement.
{"formula": "La12Cu6O25", "space_group": "C2", "property": "band gap and magnetic moments under pressure", "method": {"name": "r²SCAN, from cells of slightly less and more volume with the shape and atoms relaxed, at 0 K", "program": "dft", "known_error": "In our tests of r²SCAN on nine mostly stiff crystals without moments, the gap's dE/d ln V was on average 1.0 eV from the measured one and its dE/dP 7 meV per GPa, though a soft crystal's error per GPa can be many times that, and those tests say nothing of a magnet's slopes."}, "notes": ["The remaining notes are on the crystal's structure and ground state.", "r²SCAN can choose the wrong magnetic order, or give one to a crystal that really has none."], "caution": "The crystal's structure or ground state is in some doubt; see the notes after the results.", "structure": {"cell": {"a": 12.121, "b": 12.961, "c": 7.688, "beta": 108.57}, "sites": [["La", "4c", 0.0033, 0, 0.2456], ["La", "4c", 0.0006, 0.7217, 0.749], ["La", "4c", 0.1605, 0.2214, 0.5827], ["La", "4c", 0.1615, 0.2249, 0.0783], ["La", "4c", 0.1629, 0.5051, 0.5845], ["La", "4c", 0.1654, 0.5087, 0.0892], ["Cu", "4c", 0.0004, 0.3679, 0.7494], ["Cu", "4c", 0.1684, 0.8625, 0.5836], ["Cu", "4c", 0.1686, 0.862, 0.0839], ["O", "2a", 0, 0.3689, 0], ["O", "2a", 0, 0.6205, 0], ["O", "2a", 0, 0.8539, 0], ["O", "2b", 0, 0.3518, 0.5], ["O", "2b", 0, 0.8658, 0.5], ["O", "4c", 0.0005, 0.1789, 0.7408], ["O", "4c", 0.0062, 0.5452, 0.3161], ["O", "4c", 0.1521, 0.0451, 0.0939], ["O", "4c", 0.1659, 0.8632, 0.8367], ["O", "4c", 0.1643, 0.3674, 0.3327], ["O", "4c", 0.1654, 0.3791, 0.8359], ["O", "4c", 0.1684, 0.8543, 0.3299], ["O", "4c", 0.1738, 0.6968, 0.5945], ["O", "4c", 0.1681, 0.0302, 0.572], ["O", "4c", 0.2264, 0.6793, 0.1119]], "relaxed_in": "r²SCAN", "starting_structure": "a calculated one from the Alexandria database"}, "values": {"gap_slope_with_pressure_meV_per_GPa": -21.0, "gap_slope_with_log_volume_eV": 3.04, "least_direct_gap_slope_with_log_volume_eV": 2.73, "log_moment_slope_with_log_volume": 1.69, "hydrostatic_bulk_modulus_GPa": 145}, "ground_state": {"method": "r²SCAN", "program": "dft", "energy_above_hull_meV_per_atom": 40, "band_gap_eV": 0.19, "magnetic_order": "antiferromagnetic"}, "notes_on_the_results": {"notes": ["With 1% less and more volume (steps of 0.01 in ln V), and the shape and atoms relaxed, in the same magnetic order, the pressure changes by +1.50 and −1.40 GPa, which is a bulk modulus of 145 GPa. Each 1% of volume changes a by 0.38%, b by 0.26% and c by 0.37%, and the angles too.", "The r²SCAN gap changes by −29 meV when squeezed and by +31 meV when stretched, so dE/d ln V is 3.04 eV and dE/dP is −21.0 meV per GPa.", "The least direct gap changes by −27 meV when squeezed and by +28 meV when stretched, so its dE/d ln V is 2.73 eV and its dE/dP is −18.9 meV per GPa.", "The integral of the spin density's size, which is 0.11 μB per atom, changes by −1.77% when squeezed and by +1.61% when stretched, so d ln m/d ln V is 1.69.", "The remaining notes are on the crystal's structure and ground state.", "Against the structure on which the magnetic orders were first compared, the lowest one's relaxation strains the crystal by up to 1.2% and shifts atoms by up to 0.14 Å.", "Without a U, the gap in r²SCAN of a compound with moments on an open d shell can be several times too narrow."]}, "run_times": {"this_property": ["r²SCAN relaxation in a fixed cell, 7 runs (86 atoms, 45 k-points, spin-polarised): from 4.0 min (3 steps) to 7.7 min (7 steps) on 16 vCPUs (AMD EPYC), summing to 41 min.", "r²SCAN single point with band energies, 3 runs (86 atoms, 45 k-points, bands at 82 k-points, spin-polarised): 9.3 to 11 min each on 16 vCPUs (AMD EPYC), summing to 30 min.", "Together these used 19 vCPU-hours."]}}